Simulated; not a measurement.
{"title": "On fluorinated monoclinic ZrO₂(-111), with 18.0 F per nm², SiHCl(CH₃)₂ hands one H to one Zr atom, and leaves with one of the surface's halogen atoms", "sort": "barrier of a ligand exchange", "process": "A model of a step in thermal atomic layer etching. Materials and reagents are varied systematically, so this pair needn't be a known or workable etch.", "equation": "F* + SiHCl(CH₃)₂ → H* + SiFCl(CH₃)₂", "notation": "A star marks what is bound to the surface. Each gas is the one written molecule, though some would condense or form dimers, as those of Al and Ga do strongly.", "surface": "fluorinated monoclinic ZrO₂(-111), with 18.0 F per nm². The reacting atom is one of the top Zr atoms, chosen for its bonds to F. It starts with 5 F and 3 O as neighbours, of which 1 F is terminal. Only paths that hand the ligand to that atom were searched.", "series": [{"series": "On fluorides and fluorinated surfaces, SiHCl(CH₃)₂ hands one H to a metal atom, and leaves with one of the surface's halogen atoms", "what_changes": "the surface", "here": "fluorinated monoclinic ZrO₂(-111), with 18.0 F per nm²"}, {"series": "On fluorinated monoclinic ZrO₂(-111), with 18.0 F per nm², a reagent hands one H to one Zr atom, and leaves with one of the surface's halogen atoms", "what_changes": "the reagent", "here": "SiHCl(CH₃)₂"}], "method": {"slab": "The slab was cut from the bulk crystal, with 3 trilayers, of which the lowest is held. Some of the top layer's O were each exchanged for two F, at places that were sought with the learned potential PET-MAD and ranked in r²SCAN+rVV10. That layer is an oxyfluoride, with about a quarter of the F below the surface. Its back has the same ending, which is held too. For this record DFT relaxed all but the 48 held atoms of the slab's 132 (Zr₃₆O₄₈F₄₈), in a periodic cell of 11.97 by 12.18 Å at 114° (1.33 nm²) that is 27.5 Å high.", "dft": "Plane-wave PAW DFT, with a cutoff of 570 eV (around which the plane waves fade out), the Γ point alone, Gaussian smearing of 0.02 eV and a dipole correction. Each gas is one molecule in a box, at the same cutoff. Structures were converged on r²SCAN+rVV10's own forces, to 0.03 eV/Å unless a doubt says otherwise, by our optimiser, in which a learned potential only chooses the next point. Each energy is then a single point with a search for lower electronic states, magnetic ones included. The values in HSE06-D3(BJ), rev-vdW-DF2, RPBE and ωB97M-V are such single points on r²SCAN+rVV10's structures, and not those methods' own minima or saddles. RPBE has no dispersion term, so can put a state that dispersion binds, as it does a large adsorbed molecule, far too high.", "search": "Paths were searched with the potential PET-MAD (PET-MAD-S 1.6, learned from r²SCAN without spin), with D3(BJ) added. From 15 choices of reacting atoms it relaxed 224 poses with the bonds half made, tried to climb from 40 of them to saddles, and drove the bonds from 20 other starts, and found 29 paths, repeats included. The choices were of these sorts: Si goes to a terminal F of the same Zr atom; Si goes to a terminal F that isn't bonded to that Zr atom; Si goes to a bridging F of the same Zr atom; Si goes to a bridging F that isn't bonded to that Zr atom. 4 of the lowest paths were then tried in DFT. The record gives one that runs downhill from the gas if there is one, and otherwise the lowest, preferring those without side reactions. Each saddle has a negative curvature in DFT, and was followed down on both sides. A lower path, or another reaction altogether, may exist. Any barrier between the gas and the path's start wasn't searched for in DFT. Where a path's products lie above its saddle, it was ranked mostly by their energy in the potential. The potential also searched for deeper bound states, from about 30 starts in which the ligand had already passed. In r²SCAN+rVV10, none had a rise to the products over 0.1 eV above the path's largest.", "zero_point_terms": "They are harmonic, from the vibrations of 13 atoms at and around the reacting bonds, with all the others held.", "warnings": "The optimiser's points go through the program's interface for dynamics, which can warn of a trajectory's energy whenever the search jumps to an unrelated structure. A real change of electronic state at a given structure shows against its single point, and is then listed as a doubt."}, "known_errors": ["This sort missed our check against the temperatures at which chlorosilanes begin to exchange Cl for F on fluoride powders, which tests only an order. Over 14 cases, the path's highest point over the free reagent in r²SCAN+rVV10 put 16 of 22 like pairs (73%) in the measured order, where the mark was 75% and chance gives 50%. No other reagent or sort of surface was tested. Si(CH₃)₄, which doesn't react, lay above SiCl₄ on 5 of the 5 fluorides that have both values, where the mark was 5 of 6. No single step's measured barrier was found.", "A search with twice the effort and another seed led DFT to a highest saddle or a product over 0.1 eV lower in 8 of 28 repeated cases (by up to 1.19 eV), and to another sort of outcome in 3. On bare oxides alone, it found a lower one in 4 of 7. A finer k-mesh changed 14 cases' energies by 0.003 eV on average (0.4% of their mean size), and by at most 0.01.", "Molecules and crystals passed our check of the changes between like cases, against measured or tabulated enthalpies, which include the vibrations that these energies lack. r²SCAN+rVV10's mean errors, with their shares of the enthalpies' mean size, were 0.17 eV (5%) for 19 sublimations of halides, 0.10 eV (9%) for 13 gaseous dimers and adducts, 0.31 eV (33%) for 9 gas reactions that each exchange two to four F for Cl (half of it from InF₃ alone) and 0.33 eV (35%) for 4 reactions that form gaseous acetylacetonates. In the first two groups its values mostly lie above the enthalpies. On r²SCAN+rVV10's structures the four shares were 4, 8, 50 and 52% in HSE06-D3(BJ); 11, 10, 39 and 46% in rev-vdW-DF2; 43, 42, 41 and 53% in RPBE; 4, 5, 35 and 24% in ωB97M-V.", "Energies are electronic ones, extrapolated to no smearing, with no zero-point, thermal or entropy terms and no spin–orbit coupling. They hold for this slab and coverage, and the slab's size wasn't varied for this case."], "doubts": ["Some of these results are doubtful; see the notes after them."], "reacting_bonds": {"site_and_mechanism": "Si goes to a terminal F of the same Zr atom", "bonds_to_form": ["H134–Zr112", "Si133–F131"], "bonds_to_break": ["Si133–H134"], "bonds_free_to_break_or_stay": ["F131–Zr112"]}, "outcome": "One saddle was found on the path. The step's largest rise is from the path's start to the products apart.", "values": [{"quantity": "barrier", "definition": "The energy of the saddle less that of the path's start.", "eV": {"r²SCAN+rVV10": 1.07, "HSE06-D3(BJ)": 1.11, "rev-vdW-DF2": 1.06, "RPBE": 1.05, "ωB97M-V": 1.14}, "agreement": "The slab's 4 methods with dispersion span 0.08 eV, or 7% of r²SCAN+rVV10's value.", "zero_point_term_to_add_eV": {"r²SCAN+rVV10": 0.01}}, {"quantity": "saddle's energy from the gas", "definition": "The energy of the saddle less that of the reactants apart. It's negative where the saddle lies below the gas's level.", "eV": {"r²SCAN+rVV10": 0.44, "HSE06-D3(BJ)": 0.35, "rev-vdW-DF2": 0.56, "RPBE": 1.47, "ωB97M-V": 0.48}, "agreement": "The slab's 4 methods with dispersion agree on the sign, and span 0.21 eV, or 48% of r²SCAN+rVV10's value. RPBE, without dispersion, has the same sign as r²SCAN+rVV10.", "zero_point_term_to_add_eV": {"r²SCAN+rVV10": 0.05}}, {"quantity": "reverse barrier", "definition": "The energy of the saddle less that of the path's end.", "eV": {"r²SCAN+rVV10": 0.29, "HSE06-D3(BJ)": 0.35, "rev-vdW-DF2": 0.3, "RPBE": 0.43, "ωB97M-V": 0.39}, "agreement": "The slab's 4 methods with dispersion span 0.10 eV, or 34% of r²SCAN+rVV10's value.", "zero_point_term_to_add_eV": {"r²SCAN+rVV10": 0.0}}, {"quantity": "largest rise", "definition": "Each method's own largest rise from one state to a later one, between the reactants and the products, among the states that it calculated. In r²SCAN+rVV10 it's from the path's start to the products apart.", "eV": {"r²SCAN+rVV10": 1.42, "HSE06-D3(BJ)": 1.48, "rev-vdW-DF2": 1.29, "RPBE": 1.47, "ωB97M-V": 1.37}, "agreement": "The slab's 4 methods with dispersion span 0.19 eV, or 13% of r²SCAN+rVV10's value.", "zero_point_term_to_add_eV": {"r²SCAN+rVV10": -0.06}}, {"quantity": "adsorption energy", "definition": "The energy of the path's start less that of the reactants apart. It's negative where the gas binds, before it reacts. Only places near the reacting sites were searched.", "eV": {"r²SCAN+rVV10": -0.63, "HSE06-D3(BJ)": -0.76, "rev-vdW-DF2": -0.5, "RPBE": 0.42, "ωB97M-V": -0.66}, "agreement": "The slab's 4 methods with dispersion agree on the sign, and span 0.26 eV, or 41% of r²SCAN+rVV10's value. RPBE, without dispersion, has the opposite sign to r²SCAN+rVV10.", "zero_point_term_to_add_eV": {"r²SCAN+rVV10": 0.04}}, {"quantity": "reaction energy", "definition": "The energy of the products apart less that of the reactants apart. It's negative where the step releases energy. The surface after was relaxed from this path's end, and may not be in its lowest form.", "eV": {"r²SCAN+rVV10": 0.79, "HSE06-D3(BJ)": 0.72, "rev-vdW-DF2": 0.79, "RPBE": 0.78, "ωB97M-V": 0.72}, "agreement": "The slab's 4 methods with dispersion agree on the sign, and span 0.07 eV, or 9% of r²SCAN+rVV10's value. RPBE, without dispersion, has the same sign as r²SCAN+rVV10.", "zero_point_term_to_add_eV": {"r²SCAN+rVV10": -0.02}}, {"quantity": "reaction energy before anything leaves", "definition": "The energy of the path's end less that of the reactants apart.", "eV": {"r²SCAN+rVV10": 0.15, "HSE06-D3(BJ)": 0.0, "rev-vdW-DF2": 0.27, "RPBE": 1.04, "ωB97M-V": 0.09}, "agreement": "The slab's 4 methods with dispersion span 0.27 eV, or 180% of r²SCAN+rVV10's value. RPBE, without dispersion, has the same sign as r²SCAN+rVV10.", "zero_point_term_to_add_eV": {"r²SCAN+rVV10": 0.05}}, {"quantity": "desorption energy of what leaves", "definition": "The energy of the products apart less that of the path's end. It includes the surface's relaxation afterwards, and no barrier to it was searched for.", "eV": {"r²SCAN+rVV10": 0.64, "HSE06-D3(BJ)": 0.72, "rev-vdW-DF2": 0.53, "RPBE": -0.27, "ωB97M-V": 0.63}, "agreement": "The slab's 4 methods with dispersion agree on the sign, and span 0.19 eV, or 30% of r²SCAN+rVV10's value. RPBE, without dispersion, has the opposite sign to r²SCAN+rVV10.", "zero_point_term_to_add_eV": {"r²SCAN+rVV10": -0.07}}, {"quantity": "reaction energy once the surface has settled", "definition": "The same equation's energy, with the surface after in the lowest form that a separate search found for the ligand on that atom. It was relaxed by DFT, at a cutoff of 570 eV throughout, and no path to it was calculated. This record's doubts don't cover that form.", "eV": {"r²SCAN+rVV10": 0.46, "rev-vdW-DF2": 0.32, "RPBE": 0.04, "HSE06-D3(BJ)": 0.26, "ωB97M-V": 0.47}, "agreement": "The slab's 4 methods with dispersion agree on the sign, and span 0.21 eV, or 46% of r²SCAN+rVV10's value. RPBE, without dispersion, has the same sign as r²SCAN+rVV10."}], "rate_constants": {"about": "log₁₀ of rates in s⁻¹ over one saddle at one site, by harmonic transition-state theory. Each takes its method's energies, and r²SCAN+rVV10's quantum vibrations of the atoms that the zero-point terms cover, with those under 50 cm⁻¹ raised to that. The spread is that of the methods with dispersion. It isn't the whole error, since tunnelling, other paths, anharmonic motion and the other atoms' entropy are left out. None is given where a barrier is too low for the theory, or from a molecule that the method binds by under 3kT. They haven't been checked against measurements, and aren't rates of growth or etching.", "tables": [{"of": "From the gas over the saddle. It's for a free site and an ideal gas at 1 Torr, and holds while adsorbed molecules mostly desorb again. None is given where they would mostly fill the site. The products lie above this saddle, so the whole step can be far slower.", "rates": [{"celsius": 150, "log10_per_second": {"r²SCAN+rVV10": -6.6, "HSE06-D3(BJ)": -5.6, "rev-vdW-DF2": -8.1, "RPBE": -19.0, "ωB97M-V": -7.2}, "spread_in_decades": 2.5}, {"celsius": 250, "log10_per_second": {"r²SCAN+rVV10": -5.5, "HSE06-D3(BJ)": -4.6, "rev-vdW-DF2": -6.7, "RPBE": -15.4, "ωB97M-V": -5.9}, "spread_in_decades": 2.1}, {"celsius": 350, "log10_per_second": {"r²SCAN+rVV10": -4.7, "HSE06-D3(BJ)": -3.9, "rev-vdW-DF2": -5.7, "RPBE": -13.0, "ωB97M-V": -5.0}, "spread_in_decades": 1.8}]}, {"of": "From the path's start over the saddle. The molecule can desorb instead, so this doesn't rank gases by how readily they react. The products lie above this saddle, so the whole step can be far slower.", "rates": [{"celsius": 150, "log10_per_second": {"r²SCAN+rVV10": -1.2, "HSE06-D3(BJ)": -1.7, "rev-vdW-DF2": -1.2, "RPBE": null, "ωB97M-V": -2.0}, "spread_in_decades": 0.8}, {"celsius": 250, "log10_per_second": {"r²SCAN+rVV10": 1.2, "HSE06-D3(BJ)": 0.8, "rev-vdW-DF2": 1.2, "RPBE": null, "ωB97M-V": 0.5}, "spread_in_decades": 0.7}, {"celsius": 350, "log10_per_second": {"r²SCAN+rVV10": 2.8, "HSE06-D3(BJ)": 2.5, "rev-vdW-DF2": 2.9, "RPBE": null, "ωB97M-V": 2.3}, "spread_in_decades": 0.6}]}, {"of": "Backwards from the path's end over the saddle. The molecule can desorb instead, so this doesn't rank gases by how readily they react.", "rates": [{"celsius": 150, "log10_per_second": {"r²SCAN+rVV10": 8.6, "HSE06-D3(BJ)": 7.9, "rev-vdW-DF2": 8.5, "RPBE": null, "ωB97M-V": 7.4}, "spread_in_decades": 1.2}, {"celsius": 250, "log10_per_second": {"r²SCAN+rVV10": 9.3, "HSE06-D3(BJ)": 8.7, "rev-vdW-DF2": 9.2, "RPBE": null, "ωB97M-V": 8.3}, "spread_in_decades": 1.0}, {"celsius": 350, "log10_per_second": {"r²SCAN+rVV10": 9.7, "HSE06-D3(BJ)": 9.2, "rev-vdW-DF2": 9.7, "RPBE": null, "ωB97M-V": 8.9}, "spread_in_decades": 0.8}]}]}, "states": {"about": "All of these are r²SCAN+rVV10's, unless a key names another method. An atom's number is its place in the cell, and a bonded neighbour is any atom within about 1.3 times the sum of the covalent radii, which at a saddle can be a mere contact. Energies count from the surface before the step, with any arriving gas far away. An imaginary wavenumber is from DFT's curvature along a direction that the optimiser's model gave, so its size is a lower limit. Stiff vibrations are the harmonic ones above 1300 cm⁻¹, of the atoms around the reacting bonds alone. A slab's gap and edges are those of the whole thin slab at its k-points, surface states and underside included, so they aren't the material's own. Where a molecule has no bound empty level, its LUMO is a state of its box. The dipole is the whole cell's, and is positive where its positive end is on top.", "in_order": [{"state": "the surface before the step", "is": "a minimum", "lengths_Å": {"F131–Zr112": 1.89}, "bonded_neighbours_Å": {"Zr112": "F131 1.89, F102 2.20, F118 2.23, F121 2.33, F117 2.41, O109 2.03, O88 2.17, O86 2.19", "F131": "Zr112 1.89"}, "bader_charges_e": {"Zr112": 2.78, "F131": -0.65}, "gap_eV": {"r²SCAN+rVV10": 4.72, "HSE06-D3(BJ)": 5.87}, "band_edges_from_the_vacuum_eV": {"r²SCAN+rVV10": {"highest_filled": -9.63, "lowest_empty": -4.91}, "HSE06-D3(BJ)": {"highest_filled": -10.51, "lowest_empty": -4.64}}, "dipole_e_Å": 0.02}, {"state": "the arriving gas", "is": "a molecule of SiC₂H₇Cl", "lengths_Å": {"Si133–H134": 1.48}, "bonded_neighbours_Å": {"Si133": "H134 1.48, C136 1.86, C140 1.86, Cl135 2.07", "H134": "Si133 1.48"}, "bader_charges_e": {"Si133": 2.92, "H134": -0.7}, "homo_lumo_gap_eV": {"r²SCAN+rVV10": 7.35, "HSE06-D3(BJ)": 7.63}}, {"state": "the path's start", "is": "a minimum", "energy_eV": -0.63, "lengths_Å": {"H134–Zr112": 4.0, "Si133–F131": 4.48, "Si133–H134": 1.51, "F131–Zr112": 1.9}, "bonded_neighbours_Å": {"Zr112": "F131 1.90, F102 2.19, F118 2.24, F121 2.34, F117 2.39, O109 2.03, O88 2.16, O86 2.18", "F131": "Zr112 1.90", "Si133": "H134 1.51, C136 1.84, C140 1.85, Cl135 2.05", "H134": "Si133 1.51, Zr103 2.25"}, "bader_charges_e": {"Zr112": 2.78, "F131": -0.66, "Si133": 2.92, "H134": -0.7, "sum over the atoms from the gas": 0.11}, "gap_eV": {"r²SCAN+rVV10": 3.46, "HSE06-D3(BJ)": 4.36}, "dipole_e_Å": 0.43, "other_bonds_since_the_reactants": "Zr103–H134 formed"}, {"state": "the saddle", "is": "a saddle", "energy_eV": 0.44, "lengths_Å": {"H134–Zr112": 1.88, "Si133–F131": 1.75, "Si133–H134": 1.87, "F131–Zr112": 2.18}, "angles_deg": {"Si133–H134–Zr112": 118, "F131–Zr112–H134": 62, "H134–Si133–F131": 71, "Zr112–F131–Si133": 109}, "imaginary_wavenumber_per_cm": 57, "bonded_neighbours_Å": {"Zr112": "H134 1.88, O109 2.05, O88 2.23, O86 2.23, F131 2.18, F118 2.19, F102 2.25, F121 2.29, F117 2.39", "F131": "Si133 1.75, Zr112 2.18", "Si133": "F131 1.75, C140 1.85, C136 1.86, H134 1.87, Cl135 2.08", "H134": "Si133 1.87, Zr112 1.88"}, "bader_charges_e": {"Zr112": 2.65, "F131": -0.84, "Si133": 3.0, "H134": -0.49}, "gap_eV": {"r²SCAN+rVV10": 2.96, "HSE06-D3(BJ)": 3.82}, "dipole_e_Å": 0.37}, {"state": "the path's end", "is": "a minimum", "energy_eV": 0.15, "lengths_Å": {"H134–Zr112": 1.81, "Si133–F131": 1.67, "Si133–H134": 3.0, "F131–Zr112": 2.24}, "bonded_neighbours_Å": {"Zr112": "H134 1.81, O109 2.07, O86 2.24, O88 2.28, F118 2.20, F131 2.24, F121 2.27, F102 2.30, F117 2.39", "F131": "Si133 1.67, Zr112 2.24", "Si133": "F131 1.67, C136 1.83, C140 1.84, Cl135 2.03", "H134": "Zr112 1.81"}, "bader_charges_e": {"Zr112": 2.58, "F131": -0.86, "Si133": 3.05, "H134": -0.4}, "gap_eV": {"r²SCAN+rVV10": 2.95, "HSE06-D3(BJ)": 3.87}, "dipole_e_Å": 0.66, "other_bonds_since_the_reactants": "Zr108–F126 parted"}, {"state": "the surface after the step", "is": "a minimum", "lengths_Å": {"H134–Zr112": 1.83}, "stiff_vibrations_per_cm": [1722], "bonded_neighbours_Å": {"Zr112": "H134 1.83, O109 2.03, O88 2.16, O86 2.17, F102 2.20, F118 2.23, F121 2.32, F117 2.39", "H134": "Zr112 1.83"}, "bader_charges_e": {"Zr112": 2.6, "H134": -0.45}, "gap_eV": {"r²SCAN+rVV10": 2.94, "HSE06-D3(BJ)": 3.88}, "band_edges_from_the_vacuum_eV": {"r²SCAN+rVV10": {"highest_filled": -7.8, "lowest_empty": -4.87}, "HSE06-D3(BJ)": {"highest_filled": -8.45, "lowest_empty": -4.57}}, "dipole_e_Å": 0.05}, {"state": "the leaving gas", "is": "a molecule of SiC₂H₆ClF", "lengths_Å": {"Si133–F131": 1.6}, "bonded_neighbours_Å": {"F131": "Si133 1.60", "Si133": "F131 1.60, C136 1.84, C140 1.84, Cl135 2.06"}, "bader_charges_e": {"F131": -0.87, "Si133": 3.08}, "homo_lumo_gap_eV": {"r²SCAN+rVV10": 7.41, "HSE06-D3(BJ)": 7.7}}]}, "structures": {"about": "Positions in Å of the reacting groups and the atoms that hold them, with the vacuum along +z. The minima and saddles are r²SCAN+rVV10's. The slab is periodic in its plane, so two bonded atoms may be printed a cell apart.", "the path's start": "Zr103 -1.80 -0.33 14.69; Zr112 -1.41 3.40 15.08; F131 -1.12 3.83 16.90; Si133 -2.55 -0.16 18.34; H134 -2.42 -0.05 16.83; Cl135 -4.11 -1.47 18.59; C136 -0.98 -0.87 18.99; H137 -1.06 -1.00 20.08; H138 -0.77 -1.84 18.54; H139 -0.15 -0.20 18.79; C140 -2.98 1.52 18.96; H141 -2.20 2.24 18.68; H142 -3.93 1.86 18.55; H143 -3.05 1.51 20.05", "the saddle": "Zr103 -1.84 -0.34 14.62; Zr112 -1.42 3.38 15.18; F131 -0.78 4.41 16.99; Si133 -1.07 3.37 18.37; H134 -1.65 2.50 16.82; Cl135 -0.23 1.50 18.66; C136 -0.02 4.43 19.47; H137 -0.03 4.04 20.49; H138 1.02 4.43 19.12; H139 -0.37 5.46 19.48; C140 -2.85 3.48 18.87; H141 -3.29 4.42 18.52; H142 -3.46 2.66 18.50; H143 -2.89 3.49 19.97", "the path's end": "Zr103 -1.88 -0.32 14.62; Zr112 -1.41 3.37 15.20; F131 -0.78 4.46 17.06; Si133 -0.64 4.30 18.71; H134 -1.60 2.33 16.67; Cl135 0.51 2.65 19.00; C136 0.24 5.81 19.26; H137 0.48 5.75 20.32; H138 1.17 5.93 18.70; H139 -0.37 6.70 19.08; C140 -2.36 4.04 19.29; H141 -2.98 4.90 19.03; H142 -2.79 3.15 18.84; H143 -2.39 3.93 20.38"}, "notes_on_the_results": {"doubts": ["This path leaves the surface 0.33 eV above its lowest form, so its reaction energy, and any rise to its products, overstate what the exchange has to cost."]}, "run_times": ["search for a molecule's low forms with the learned potential OrbMol-v2, 2 runs (11 atoms): 16 to 19 s each on 8 vCPUs (AMD EPYC).", "search for the step's paths with the learned potential PET-MAD and D3(BJ) (143 atoms): 9,640 s on 16 vCPUs (AMD EPYC).", "r²SCAN+rVV10 relaxation, with the learned potential PET-MAD choosing the steps, 12 runs (132 to 143 atoms): 41 to 225 s each on 16 vCPUs (AMD EPYC, Intel Xeon, Intel Xeon 6975P-C).", "r²SCAN+rVV10 single point, with a search for lower electronic states, 15 runs (132 to 143 atoms): 85 to 236 s each on 16 vCPUs (AMD EPYC, AMD EPYC 9755, Intel Xeon, Intel Xeon 6975P-C).", "r²SCAN+rVV10 relaxation of a molecule in the DFT code, with the learned potential PET-MAD choosing the steps, 3 runs (11 atoms): 21 to 26 s each on 8 vCPUs (AMD EPYC, AMD EPYC 9755).", "r²SCAN+rVV10 single point of a molecule in the DFT code, with a search for lower electronic states, 5 runs (11 atoms): 28 to 50 s each on 8 vCPUs (AMD EPYC, Intel Xeon).", "r²SCAN+rVV10 search for saddles and their ends in the DFT code, with the learned potential PET-MAD choosing the steps (143 atoms): 3,376 s on 16 vCPUs (AMD EPYC).", "rev-vdW-DF2 single point of a molecule in the DFT code, with a search for lower electronic states, 4 runs (11 atoms): 27 to 42 s each on 8 vCPUs (AMD EPYC, Intel Xeon).", "RPBE single point of a molecule in the DFT code, with a search for lower electronic states, 4 runs (11 atoms): 12 to 18 s each on 8 vCPUs (AMD EPYC, Intel Xeon).", "HSE06-D3(BJ) single point of a molecule in the DFT code, with a search for lower electronic states, 4 runs (11 atoms): 26 to 44 s each on 8 vCPUs (AMD EPYC, Intel Xeon).", "ωB97M-V single point of a molecule in the DFT code, with a search for lower electronic states, 2 runs (11 atoms): 90 to 146 s each on 8 vCPUs (AMD EPYC, Intel Xeon).", "rev-vdW-DF2 single point, with a search for lower electronic states, 3 runs (132 atoms): 43 to 84 s each on 16 vCPUs (AMD EPYC, Intel Xeon).", "RPBE single point, with a search for lower electronic states, 3 runs (132 atoms): 34 to 49 s each on 16 vCPUs (AMD EPYC).", "HSE06-D3(BJ) single point, with a search for lower electronic states, 2 runs (132 atoms): 19 to 21 s each on one H200.", "ωB97M-V single point, with a search for lower electronic states, 2 runs (132 atoms): 42 to 46 s each on one H200.", "rev-vdW-DF2 single points on 4 structures in the DFT code, with a search for lower electronic states (143 atoms): 265 s on 16 vCPUs (AMD EPYC).", "RPBE single points on 4 structures in the DFT code, with a search for lower electronic states (143 atoms): 264 s on 16 vCPUs (AMD EPYC).", "HSE06-D3(BJ) single points on 4 structures in the DFT code, with a search for lower electronic states (143 atoms): 88 s on one H100.", "ωB97M-V single points on 4 structures in the DFT code, with a search for lower electronic states (143 atoms): 225 s on one H100.", "r²SCAN+rVV10 force constants by finite differences in the DFT code, 5 runs (132 to 143 atoms): 98 to 1,046 s each on 16 vCPUs (AMD EPYC, Intel Xeon 6975P-C).", "r²SCAN+rVV10 force constants by finite differences in the DFT code, 2 runs (11 atoms): 246 to 382 s each on 8 vCPUs (AMD EPYC, Intel Xeon).", "search for bound states with the learned potential PET-MAD and D3(BJ) (143 atoms): 570 s on 16 vCPUs (AMD EPYC).", "search for low forms with the learned potential PET-MAD and D3(BJ) (132 atoms): 1,360 s on 16 vCPUs (Intel Xeon).", "HSE06-D3(BJ) single point, with a search for lower electronic states (132 atoms): 20 s on one H100.", "ωB97M-V single point, with a search for lower electronic states (132 atoms): 62 s on one H100.", "r²SCAN+rVV10 relaxation of a molecule in the DFT code, with the learned potential OrbMol-v2 choosing the steps, 2 runs (11 atoms): 19 to 21 s each on 16 vCPUs (AMD EPYC).", "a run of the DFT code that needed more memory, 2 runs (11 atoms): 24 to 52 s each on 8 vCPUs (AMD EPYC).", "ωB97M-V single point of a molecule in the DFT code, with a search for lower electronic states (11 atoms): 19 s on one H100.", "ωB97M-V single point of a molecule in the DFT code, with a search for lower electronic states (11 atoms): 19 s on one H200."]}